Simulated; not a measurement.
{"formula": "C14H10N2OS", "space_group": "Pc", "property": "orbital make-up of the electronic states", "method": {"name": "r²SCAN+rVV10, with Löwdin's projections of the states", "program": "our DFT code", "known_error": "In our tests on 61 crystals, our DFT code and VASP agreed within 0.05 eV on a centre and 1 point on a share nine times in ten, but another choice of orbitals often changes a share by 10 to 60% of itself, and typically moves a centre by 0.1 eV, or by 0.3 for an early metal's d and 0.7 for a metal's p."}, "notes": ["Our DFT code projects the states on free atoms' orbitals, made orthogonal by Löwdin's method, and our own script averages over energy, so counts and shares are approximate.", "A shell's centre is the mean energy of the middle 80% of its filled states, over all its element's atoms, and its marks are the means around their 10% and 90% points. Its count includes its share of the bonds, so a formally empty shell has one too.", "Energies are from the valence-band top, and states are counted down to −12 eV. A shell may have gaps between its marks, so its centre is a mean and needn't be a level. Weight in a distant band can pull a mark far out, and the centre too.", "The shares of the highest filled and the lowest empty state are means over any states that are degenerate with them. Those within 0.3 eV can differ, since a flatter band nearby can outweigh that state.", "The rest of the states lies in shells that aren't named, such as most elements' outer s, or in no orbital, as between the atoms.", "The remaining notes are on the crystal's structure and ground state.", "In a crystal of molecules, the gap in r²SCAN+rVV10 was typically 35 to 45% narrower than by G₀W₀ in our tests."], "caution": "Some of these results are doubtful; see the notes after them.", "values": {"filled_shells": {"C 2p": {"electrons_per_atom": 2.7, "centre_eV": -5.1, "lower_mark_eV": -9.5, "upper_mark_eV": -1.1}, "H 1s": {"electrons_per_atom": 0.7, "centre_eV": -6.2, "lower_mark_eV": -10.1, "upper_mark_eV": -3.4}, "O 2p": {"electrons_per_atom": 4.6, "centre_eV": -5.12, "lower_mark_eV": -9.6, "upper_mark_eV": -1.3}, "N 2p": {"electrons_per_atom": 3.5, "centre_eV": -4.07, "lower_mark_eV": -8.9, "upper_mark_eV": -1.1}, "S 3p": {"electrons_per_atom": 3.9, "centre_eV": -3.47, "lower_mark_eV": -7.7, "upper_mark_eV": -0.7}}, "shares_within_0.3_eV_of_the_valence_band_top_percent": {"C 2p": 72, "N 2p": 15, "O 2p": 7, "S 3p": 6, "the rest": 1}, "shares_within_0.3_eV_of_the_conduction_band_bottom_percent": {"C 2p": 72, "N 2p": 18, "S 3p": 4, "O 2p": 3, "the rest": 3}, "shares_of_the_highest_filled_state_percent": {"C 2p": 71, "N 2p": 19, "S 3p": 5, "O 2p": 4, "the rest": 1}, "shares_of_the_lowest_empty_state_percent": {"C 2p": 74, "N 2p": 16, "O 2p": 4, "S 3p": 3, "the rest": 2}}, "structure": {"cell": {"a": 8.489, "b": 6.151, "c": 11.866, "beta": 114.44}, "sites": [["C", "2a", 0, -0.0038, 0], ["C", "2a", 0.0075, 0.0512, 0.8878], ["C", "2a", 0.2412, 0.4816, 0.7035], ["C", "2a", 0.2674, 0.4915, 0.5945], ["C", "2a", 0.3097, 0.3134, 0.7872], ["C", "2a", 0.3625, 0.3329, 0.5667], ["C", "2a", 0.4043, 0.1507, 0.7609], ["C", "2a", 0.4295, 0.1621, 0.6501], ["C", "2a", 0.5608, 0.1456, 0.2876], ["C", "2a", 0.7347, 0.4486, 0.304], ["C", "2a", 0.8237, 0.3097, 0.9869], ["C", "2a", 0.8261, 0.3649, 0.8713], ["C", "2a", 0.9099, 0.1237, 0.0494], ["C", "2a", 0.9199, 0.2327, 0.8239], ["H", "2a", 0.0652, 0.1488, 0.549], ["H", "2a", 0.0824, 0.0482, 0.3523], ["H", "2a", 0.1677, 0.3906, 0.2226], ["H", "2a", 0.2128, 0.3739, 0.0315], ["H", "2a", 0.2924, 0.304, 0.8725], ["H", "2a", 0.3832, 0.3393, 0.4825], ["H", "2a", 0.684, 0.4441, 0.4753], ["H", "2a", 0.7397, 0.4144, 0.2152], ["H", "2a", 0.9029, 0.0813, 0.1358], ["H", "2a", 0.9219, 0.2781, 0.7361], ["O", "2a", 0.7402, 0.4333, 0.0366], ["N", "2a", 0.4788, 0.0238, 0.3356], ["N", "2a", 0.6484, 0.326, 0.3479], ["S", "2a", 0.5492, 0.0591, 0.1412]], "relaxed_in": "r²SCAN+rVV10", "starting_structure": "a measured one from the Crystallography Open Database"}, "ground_state": {"method": "r²SCAN+rVV10", "program": "our DFT code", "energy_above_hull_meV_per_atom": 222, "magnetic_order": "none"}, "notes_on_the_results": {"notes": ["What a shell has below the lowest energy that is counted, as in the 2s bands of N, O and F, is left out, so its count can be short. That limit may run through a band here, so the marks and centres of H 1s may depend on it."]}, "run_times": {"this_property": ["Our DFT code, r²SCAN+rVV10 single point with density of states (56 atoms, 36 k-points, 315-point k-mesh for the density of states): 2.5 min on 16 vCPUs (AMD EPYC)."]}}